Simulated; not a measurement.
{"formula": "Li3GdSb2", "space_group": "P-3m1", "property": "band gap", "method": {"name": "HSE06, without phonons or spin–orbit coupling", "program": "dft", "known_error": "In our tests on 27 semiconductors to which it gave under 1 eV, HSE06 missed the measured gap by 0.2 eV on average."}, "notes": ["Whether the gap is direct is judged in the zone of the magnetic cell, which is twice as large as the crystal's primitive cell and folds its bands.", "HSE06 with spin–orbit coupling isn't set up here for magnets.", "Spin–orbit coupling, which is left out, may change this gap.", "The remaining notes are on the crystal's structure and ground state.", "r²SCAN can choose the wrong magnetic order, or give one to a crystal that really has none."], "values": {"band_gap_eV": 0.19, "gap_type": "indirect", "least_direct_gap_eV": 0.57, "band_gap_with_spin_orbit_eV": null}, "structure": {"cell": {"a": 4.551, "c": 7.237}, "sites": [["Li", "1a", 0, 0, 0], ["Li", "2d", "1/3", "2/3", 0.1466], ["Gd", "1b", 0, 0, 0.5], ["Sb", "2d", "1/3", "2/3", 0.7503]], "relaxed_in": "r²SCAN", "starting_structure": "a calculated one, made by putting other elements into a structure from the Materials Project or the Crystallography Open Database and relaxing it with the learned potential PET-OMat"}, "ground_state": {"method": "r²SCAN", "program": "dft", "energy_above_hull_meV_per_atom": 0, "band_gap_eV": 0.2, "band_gap_with_spin_orbit_eV": 0.06, "magnetic_order": "antiferromagnetic"}, "run_times": {"this_property": ["HSE06 single point with band energies, 3 runs (12 atoms, 45 k-points, spin-polarised): from 29 s (bands at 9 k-points) to 43 s (bands at 5 k-points) on 16 vCPUs, summing to 1.9 min.", "PBEsol+U single point, 2 runs (12 atoms, 8 k-points, spin-polarised): 5 to 7 s each on 4 vCPUs (Intel Xeon 6975P-C).", "PBEsol+U search for the lowest filling of the orbitals (12 atoms, 8 k-points, spin-polarised, light settings): 6 s on 4 vCPUs (Intel Xeon 6975P-C).", "Together these used 31 vCPU-minutes."]}}